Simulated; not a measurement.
{"material": "amorphous SiO₂/largely crystalline HfO₂ with an oxide layer of 50% Sc and 50% Te", "family": "dipole layers between amorphous silica and largely crystalline hafnia", "design": {"dopant": "Sc", "codopant": "Te", "share": 50}, "added_cations_1e14_per_cm2": {"Sc": 3.63, "Te": 3.63}, "method": "Learned potentials made this structure. NEP89 quenched the two films, and PET-MAD relaxed them, and then, with every mass set to 25 u, melted the middle of the stack at 5000 K, held it at 3200 K for 4.5 ps, cooled it to 1400 K in 9 ps and then to 100 K, and relaxed it. r²SCAN at 500 eV (PAW, Γ point, dipole correction) then relaxed it for up to 12 steps, towards 0.12 eV/Å. Atoms tagged 0 stayed where the potentials put them, and those tagged 2 moved as one body. The undoped stacks' and crystalline oxides' values were calculated beforehand in the DFT code, with the same PAW files. A threshold shift is the vacuum step of a blank, which is the same stack with a layer of HfO₂, less this stack's.", "check_against_measurements": "This method missed its check: for six elements, differences between mean shifts were 0.32 V off, where 0.25 was allowed and predicting no change gives 0.44. That supports a large change's direction, and not its size. The other quantities are unchecked. Measured with Sc alone, in other stacks: −0.05 V for a whole film of its oxide, with fixed charge taken out (Adachi et al., ECS Transactions 11(4), 157, 2007). No measured shift was compared for Te.", "limits": "There is no silicon channel, gate metal or fixed charge, and the layer was put at the interface by hand. The potentials have no explicit long-range electrostatics. PET-MAD's energies favour large dipoles more than r²SCAN's do, so it probably exaggerates differences between layers. The slab's free faces can set its gap. The melt's height is fixed by an assumed volume for each oxide, which the added thickness mostly repeats.", "note": "This is one small glass. Its step scatters from glass to glass by 0.6 to 1.2 V, depending on the layer, so only the mean of many is a prediction. A state's shares are as the DFT code divides it among the atoms, and another division would give other shares.", "zero_of_the_shifts": "The blank only adds HfO₂ to HfO₂, which should shift nothing, yet its vacuum step lies 0.26 ± 0.05 V from that of the stack with no layer, for an unknown cause. So the zero of these shifts is unsure by about that much, and those from the blank were mostly more negative than the measured ones.", "threshold_shift_of_all_cells_V": {"mean": -0.511, "standard_error": 0.065, "cells": 126, "mean_from_the_stack_with_no_layer": -0.248}, "r2SCAN": {"vacuum_step_hafnia_less_silica_eV": -1.405, "slab_gap_eV": 3.929, "highest_filled_state_shares": {"O": 0.9, "Si": 0.01, "Hf": 0.03, "Te": 0.05, "Sc": 0.01}, "lowest_empty_state_shares": {"O": 0.41, "Si": 0.0, "Hf": 0.01, "Te": 0.47, "Sc": 0.1}, "threshold_shift_V": -0.139, "largest_force_left_eV_per_angstrom": 0.09, "dopants": {"Sc": {"effective_coordination_number": 4.56, "oxygen_bond_angstrom": 2.049, "share_of_its_oxygens_on_Si": 0.5, "share_of_its_oxygens_on_Hf": 0.19}, "Te": {"effective_coordination_number": 3.43, "oxygen_bond_angstrom": 1.933, "share_of_its_oxygens_on_Si": 0.29, "share_of_its_oxygens_on_Hf": 0.36}}, "Si_O_Si_bridges": 42, "oxygens_on_one_Si": 12, "O_O_bonds": 0}, "structure_from_the_learned_potentials": {"cell_angstrom": [10.5, 10.5, 29.0], "elements": "O Si Si Si O O O Si O O O O O O O Si O O Si Si O O Si O O Si O O Si O Si O Si O Si O O O Si O O O O O Si Si O O O Si O O O O Si O O Si O O O O O Si O Si O Si Si Si O O O O O Hf O Hf O O Hf Hf Hf Hf Hf O O O Hf O O O O Hf O Hf O O O O O O O O O O O O O Hf O Hf Hf O Hf Hf O O O O Hf Hf O O O Hf O O Hf O Hf Hf Hf O O O Hf O O O O Hf O O Te Te O O O O O O Sc Sc O O O O Sc Te O O O O Te Sc", "tags": "1110101001101010110001001000111010000111111011110110101010000101001110101111211111112121212222212212122212221221222111112111222111222211221221211111111111111111111111", "positions_angstrom": [[4.5, 4.853, 12.806], [6.085, 9.419, 10.144], [4.46, 5.77, 11.448], [6.634, 8.382, 7.274], [5.97, 0.824, 12.807], [3.826, 2.789, 8.589], [6.96, 9.04, 11.484], [9.465, 2.589, 8.041], [0.504, 2.255, 7.578], [7.086, 5.151, 14.05], [3.477, 7.002, 11.682], [0.215, 10.23, 7.535], [4.554, 8.864, 10.26], [9.564, 5.928, 5.854], [6.017, 0.553, 10.253], [0.152, 10.073, 5.9], [7.918, 4.3, 10.831], [5.3, 9.627, 15.233], [8.408, 1.641, 5.605], [4.251, 2.934, 7.049], [5.741, 6.997, 7.276], [3.571, 0.763, 11.371], [5.97, 5.375, 7.197], [7.142, 5.053, 6.133], [8.135, 6.606, 9.648], [5.689, 0.572, 5.867], [8.088, 7.968, 6.73], [10.138, 7.206, 8.165], [2.081, 1.37, 11.057], [2.372, 2.931, 10.72], [7.082, 5.429, 10.013], [8.391, 1.663, 7.24], [3.784, 3.377, 10.084], [6.766, 9.087, 8.716], [2.854, 0.858, 5.912], [1.548, 0.157, 5.24], [4.211, 0.313, 5.197], [1.324, 0.78, 9.752], [9.771, 6.606, 9.614], [0.85, 2.796, 14.427], [5.975, 6.12, 10.978], [0.896, 6.461, 15.46], [3.836, 4.97, 10.187], [4.683, 4.481, 6.75], [8.42, 5.565, 14.92], [10.473, 7.472, 14.583], [4.486, 1.537, 16.37], [9.408, 2.529, 9.672], [3.076, 2.492, 5.988], [0.067, 2.368, 13.06], [10.256, 5.078, 9.882], [6.43, 4.784, 8.632], [10.465, 7.467, 10.761], [9.149, 4.119, 7.645], [3.507, 8.619, 11.51], [2.651, 0.53, 7.523], [1.971, 9.081, 11.257], [9.586, 7.378, 6.631], [9.504, 0.503, 5.206], [8.792, 3.213, 5.206], [6.974, 1.133, 5.016], [5.03, 2.809, 10.991], [6.045, 9.573, 6.361], [5.145, 1.255, 11.448], [5.433, 1.809, 6.903], [8.686, 4.574, 6.151], [1.148, 1.337, 12.36], [0.486, 8.605, 11.776], [9.482, 3.873, 10.636], [1.196, 0.878, 8.157], [9.154, 1.634, 13.259], [10.424, 8.464, 5.734], [8.29, 2.677, 20.277], [3.417, 0.374, 18.98], [1.36, 2.651, 20.308], [8.096, 6.624, 18.244], [10.068, 1.293, 22.169], [3.123, 4.169, 19.909], [9.272, 10.2, 17.648], [8.49, 5.131, 19.609], [4.824, 1.73, 18.362], [10.127, 3.891, 19.734], [9.949, 9.061, 19.73], [6.699, 9.211, 19.896], [6.568, 5.072, 23.557], [1.277, 5.208, 20.184], [4.82, 9.024, 23.922], [4.862, 2.728, 20.264], [4.82, 7.656, 22.451], [3.063, 2.845, 18.376], [3.064, 3.822, 21.971], [6.568, 6.54, 22.163], [10.072, 3.821, 21.974], [10.068, 5.07, 23.56], [3.066, 1.292, 22.166], [8.153, 1.349, 18.543], [4.815, 3.775, 23.922], [1.321, 9.021, 23.923], [1.657, 1.24, 16.568], [10.067, 6.54, 22.167], [4.774, 8.221, 20.215], [1.32, 3.774, 23.934], [1.317, 0.963, 23.984], [8.318, 0.967, 23.983], [7.642, 1.098, 16.365], [8.314, 6.219, 23.981], [6.575, 3.819, 21.974], [4.819, 0.965, 23.976], [2.855, 7.983, 18.343], [4.819, 2.406, 22.45], [6.576, 9.069, 21.968], [1.53, 1.497, 18.583], [1.317, 7.655, 22.448], [1.317, 6.217, 23.981], [8.319, 7.658, 22.449], [1.317, 6.498, 18.642], [6.62, 2.793, 18.269], [1.043, 10.311, 19.581], [9.99, 8.708, 15.542], [1.226, 7.883, 20.33], [10.068, 10.318, 23.554], [2.844, 9.204, 19.862], [8.43, 10.414, 20.002], [4.708, 7.079, 16.591], [3.07, 6.541, 22.167], [6.57, 10.321, 23.553], [10.07, 9.07, 21.967], [6.221, 0.311, 18.82], [6.587, 4.116, 19.825], [8.276, 7.862, 20.302], [1.317, 2.408, 22.458], [8.32, 2.41, 22.456], [3.067, 10.317, 23.553], [8.323, 3.775, 23.932], [2.733, 3.823, 15.775], [10.065, 2.254, 18.422], [3.067, 5.07, 23.558], [6.572, 1.292, 22.163], [10.017, 7.54, 18.372], [4.82, 6.218, 23.984], [8.322, 9.024, 23.924], [4.758, 6.739, 18.599], [3.067, 9.069, 21.966], [6.598, 7.994, 18.338], [2.734, 2.047, 15.224], [5.291, 4.795, 14.55], [9.366, 4.31, 15.158], [5.302, 7.229, 14.087], [7.804, 9.983, 14.235], [9.868, 9.749, 11.814], [3.105, 5.516, 18.349], [5.545, 2.951, 14.417], [6.088, 8.965, 13.332], [6.066, 1.123, 15.04], [8.085, 6.26, 16.342], [0.278, 4.846, 17.889], [9.148, 6.71, 14.004], [4.142, 9.198, 12.874], [8.282, 0.174, 12.317], [4.063, 8.155, 15.22], [10.255, 3.584, 12.014], [0.769, 8.029, 13.279], [6.349, 5.476, 18.309], [4.818, 5.312, 20.216], [9.23, 0.008, 15.691], [0.673, 4.514, 15.871]]}, "structure_after_r2SCAN": {"cell_angstrom": [10.5, 10.5, 29.0], "elements": "O Si Si Si O O O Si O O O O O O O Si O O Si Si O O Si O O Si O O Si O Si O Si O Si O O O Si O O O O O Si Si O O O Si O O O O Si O O Si O O O O O Si O Si O Si Si Si O O O O O Hf O Hf O O Hf Hf Hf Hf Hf O O O Hf O O O O Hf O Hf O O O O O O O O O O O O O Hf O Hf Hf O Hf Hf O O O O Hf Hf O O O Hf O O Hf O Hf Hf Hf O O O Hf O O O O Hf O O Te Te O O O O O O Sc Sc O O O O Sc Te O O O O Te Sc", "tags": "1110101001101010110001001000111010000111111011110110101010000101001110101111211111112121212222212212122212221221222111112111222111222211221221211111111111111111111111", "positions_angstrom": [[4.253, 4.876, 12.712], [5.98, 9.418, 10.088], [4.351, 5.788, 11.363], [6.634, 8.382, 7.274], [5.846, 0.803, 12.767], [3.826, 2.789, 8.589], [6.811, 8.999, 11.436], [9.465, 2.589, 8.041], [0.504, 2.255, 7.578], [6.838, 5.224, 13.746], [3.357, 7.02, 11.535], [0.215, 10.23, 7.535], [4.435, 8.891, 10.116], [9.564, 5.928, 5.854], [5.924, 0.55, 10.225], [0.152, 10.073, 5.9], [7.852, 4.316, 10.82], [5.055, 9.579, 15.108], [8.408, 1.641, 5.605], [4.251, 2.934, 7.049], [5.741, 6.997, 7.276], [3.472, 0.788, 11.369], [5.97, 5.375, 7.197], [7.142, 5.053, 6.133], [8.088, 6.628, 9.643], [5.689, 0.572, 5.867], [8.088, 7.968, 6.73], [10.138, 7.206, 8.165], [1.997, 1.412, 11.045], [2.31, 2.963, 10.697], [7.029, 5.454, 10.012], [8.391, 1.663, 7.24], [3.734, 3.39, 10.065], [6.766, 9.087, 8.716], [2.854, 0.858, 5.912], [1.548, 0.157, 5.24], [4.211, 0.313, 5.197], [1.281, 0.777, 9.745], [9.724, 6.609, 9.599], [0.459, 2.745, 14.368], [5.888, 6.128, 10.952], [0.523, 6.554, 15.614], [3.784, 4.98, 10.086], [4.683, 4.481, 6.75], [8.112, 5.676, 14.685], [10.254, 7.576, 14.591], [3.996, 1.514, 16.122], [9.364, 2.528, 9.663], [3.076, 2.492, 5.988], [-0.165, 2.358, 12.93], [10.196, 5.077, 9.834], [6.43, 4.784, 8.632], [10.414, 7.427, 10.776], [9.149, 4.119, 7.645], [3.411, 8.628, 11.381], [2.651, 0.53, 7.523], [1.866, 9.096, 11.259], [9.586, 7.378, 6.631], [9.504, 0.503, 5.206], [8.792, 3.213, 5.206], [6.974, 1.133, 5.016], [4.966, 2.82, 10.984], [6.045, 9.573, 6.361], [5.051, 1.262, 11.418], [5.433, 1.809, 6.903], [8.686, 4.574, 6.151], [1.002, 1.372, 12.304], [0.41, 8.563, 11.799], [9.404, 3.892, 10.589], [1.196, 0.878, 8.157], [8.907, 1.652, 13.007], [10.424, 8.464, 5.734], [7.606, 2.719, 19.978], [2.762, 0.424, 18.774], [0.687, 2.706, 20.008], [7.4, 6.658, 17.982], [9.364, 1.35, 21.858], [2.414, 4.236, 19.6], [8.66, 10.145, 17.45], [7.819, 5.156, 19.308], [4.166, 1.76, 18.134], [9.473, 3.935, 19.418], [9.267, 9.09, 19.407], [6.006, 9.239, 19.586], [5.864, 5.129, 23.247], [0.584, 5.281, 19.848], [4.115, 9.081, 23.611], [4.188, 2.777, 19.982], [4.115, 7.713, 22.141], [2.406, 2.887, 18.092], [2.359, 3.878, 21.661], [5.863, 6.596, 21.852], [9.367, 3.878, 21.664], [9.363, 5.127, 23.25], [2.361, 1.349, 21.856], [7.495, 1.382, 18.295], [4.11, 3.831, 23.611], [0.616, 9.077, 23.613], [1.227, 1.222, 16.339], [9.362, 6.597, 21.856], [4.084, 8.249, 19.913], [0.615, 3.83, 23.623], [0.612, 1.02, 23.673], [7.613, 1.024, 23.672], [7.236, 1.181, 16.141], [7.61, 6.275, 23.67], [5.87, 3.876, 21.664], [4.114, 1.022, 23.665], [2.189, 8.03, 18.024], [4.114, 2.462, 22.14], [5.871, 9.126, 21.658], [0.886, 1.52, 18.315], [0.613, 7.712, 22.138], [0.612, 6.274, 23.67], [7.614, 7.714, 22.139], [0.643, 6.56, 18.241], [5.952, 2.824, 17.988], [0.371, 10.336, 19.283], [9.896, 8.913, 15.437], [0.536, 7.916, 20.0], [9.363, 10.374, 23.244], [2.154, 9.224, 19.56], [7.738, 10.435, 19.736], [4.041, 7.078, 16.298], [2.365, 6.598, 21.856], [5.866, 10.377, 23.243], [9.366, 9.126, 21.657], [5.565, 0.34, 18.51], [5.91, 4.157, 19.522], [7.578, 7.89, 19.983], [0.613, 2.465, 22.147], [7.615, 2.466, 22.145], [2.362, 10.374, 23.242], [7.618, 3.832, 23.622], [2.414, 3.818, 15.506], [9.418, 2.243, 18.14], [2.362, 5.126, 23.248], [5.867, 1.348, 21.853], [9.319, 7.538, 18.072], [4.115, 6.274, 23.673], [7.617, 9.08, 23.614], [4.065, 6.769, 18.291], [2.363, 9.126, 21.656], [5.91, 8.036, 18.023], [2.33, 2.032, 15.008], [5.101, 4.83, 14.421], [9.112, 4.458, 14.852], [5.053, 7.205, 13.965], [7.672, 9.9, 14.152], [9.777, 9.689, 11.851], [2.424, 5.543, 18.016], [5.353, 2.997, 14.287], [6.019, 8.866, 13.324], [5.671, 1.148, 14.887], [7.542, 6.243, 16.084], [-0.322, 4.782, 17.604], [8.882, 6.932, 13.956], [4.097, 9.186, 12.725], [8.134, 0.091, 12.191], [3.709, 8.226, 14.887], [10.185, 3.643, 11.963], [0.688, 7.952, 13.297], [5.674, 5.507, 18.003], [4.124, 5.358, 19.898], [8.905, 0.096, 15.567], [0.351, 4.508, 15.702]]}, "run_times": ["melt and quench of 2 cells with the learned potential PET-MAD, 64 runs (166 atoms): 2,055 to 4,814 s each on 4 vCPUs (AMD EPYC, Intel Xeon).", "r²SCAN relaxation, 128 runs (166 atoms): 116 to 928 s each on 16 vCPUs (AMD EPYC, Intel Xeon).", "HSE06 single point, 4 runs (166 atoms): 445 to 542 s each on 16 vCPUs (AMD EPYC)."]}